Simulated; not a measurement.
{"formula": "Rb2CrO4", "space_group": "Pnma", "property": "surface energy and band edges", "of": {"face": "(0 0 1)", "termination": "Rb, with 2 O at 0.52 Å beneath it as cut"}, "method": {"name": "r²SCAN on a slab, with HSE06 for the band edges that are marked so", "program": "dft", "known_error": "In our tests on ten faces, ionisation energies were on average 0.4 eV off in HSE06 and 0.8 in r²SCAN, and up to 1.1 and 1.7 too low (MgO), and seven faces' affinities 0.3 and 0.4 eV off on average, and up to 0.9 and 1.2; the surface energy is untested."}, "notes": ["The cut breaks 20.7 Rb–O (2.90 to 3.32 Å) bonds per nm², for the two new faces together.", "The slab is bare and stoichiometric. A learned potential (PET-OMat) chose its cut and starting positions, from which r²SCAN relaxed it, with its middle held. A reconstruction may have been missed.", "The remaining notes are on the crystal's structure and ground state.", "In a chromate or an alkali metal's vanadate, the gap in r²SCAN can be too wide, as four were by 15 to 23% in our tests."], "structure": {"cell": {"a": 8.007, "b": 6.042, "c": 10.714}, "sites": [["Rb", "4c", 0.0161, 0.25, 0.1964], ["Rb", "4c", 0.3327, 0.25, 0.9106], ["Cr", "4c", 0.2666, 0.25, 0.5786], ["O", "4c", 0.2053, 0.25, 0.4319], ["O", "4c", 0.471, 0.25, 0.5863], ["O", "8d", 0.1928, 0.0279, 0.6476]], "relaxed_in": "r²SCAN", "starting_structure": "a measured one from the Crystallography Open Database", "slab": {"atoms": 56, "thickness_A": 21.4, "surface_cell": {"a": 6.04, "b": 8.01, "gamma": 90.0}}}, "values": {"surface_energy_J_per_m2": 0.24, "ionisation_energy_eV": 5.63, "electron_affinity_eV": 2.21, "ionisation_energy_hse06_eV": 6.37, "electron_affinity_hse06_eV": 1.77, "gap_at_face_eV": 3.42, "tensile_surface_stress_averaged_over_directions_N_per_m": 0.1, "outer_atoms_move_out_from_slab_middle_A": {"Rb": -0.13}}, "ground_state": {"method": "r²SCAN", "program": "dft", "energy_above_hull_meV_per_atom": 0, "magnetic_order": "none"}, "run_times": {"this_property": ["The learned potential PET-OMat, first guess at the structure, which DFT may not use (28 atoms): 9 s on 4 vCPUs (Intel Xeon).", "The learned potential PET-OMat, screening and relaxations of candidate slabs, 3 runs (at most 128 atoms): from 2.2 min (1 face) to 12 min (13 faces) on 16 vCPUs, summing to 18 min.", "r²SCAN relaxation in a fixed cell (28 atoms, 6 k-points, cell with vacuum, 6 steps): 92 s on 4 vCPUs (Intel Xeon Platinum 8488C).", "r²SCAN single point, 3 runs (28 atoms): from 27 s (36 k-points) to 55 s (12 k-points, cell with vacuum) on 4 vCPUs (Intel Xeon), summing to 1.9 min.", "r²SCAN relaxation in a fixed cell, 7 runs (cell with vacuum): from 25 s (56 atoms, 4 k-points, 6 steps) to 75 s (84 atoms, 6 k-points, 6 steps) on 16 vCPUs, summing to 5.4 min.", "r²SCAN single point, 9 runs (cell with vacuum): from 13 s (56 atoms, 8 k-points) to 41 s (84 atoms, 6 k-points) on 16 vCPUs, summing to 3.2 min.", "r²SCAN single point, 3 runs: from 19 s (28 atoms, 24 k-points) to 58 s (56 atoms, 4 k-points, cell with vacuum) on 4 vCPUs (Intel Xeon), summing to 1.7 min.", "r²SCAN single point with band energies, 4 runs (cell with vacuum): from 37 s to 72 s (both of those: 84 atoms, 8 k-points, bands at 14 k-points) on 16 vCPUs, summing to 3.6 min.", "r²SCAN single point with band energies, 2 runs (28 atoms, bands at 1 k-point): 18 s (12 k-points) and 34 s (18 k-points) on 4 vCPUs (Intel Xeon).", "HSE06 single point with band energies (28 atoms, 12 k-points, bands at 1 k-point): 13 s on 16 vCPUs (AMD EPYC).", "HSE06 single point, 4 runs (4 k-points, cell with vacuum): from 22 s (28 atoms) to 3.5 min (56 atoms) on 16 vCPUs (AMD EPYC), summing to 6.0 min.", "Together these used 10 vCPU-hours.", "These runs were for 4 cuts of its faces together."]}}